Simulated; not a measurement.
{"formula": "Cs4CdU3O12", "space_group": "Im-3m", "property": "refractive index and optical absorption", "method": {"name": "r²SCAN with spin–orbit coupling, by independent particles, with the shift that would give HSE06's gap without the coupling, and without excitons, local fields or phonons", "program": "dft", "known_error": "In our tests it missed 15 measured gaps of compounds of Tl, Pb or Bi by 0.4 eV on average, mostly too low, and eight refractive indices were 4% too high."}, "notes": ["Each transition is smeared by 0.1 eV, which limits how well an onset is placed.", "The remaining notes are on the crystal's structure and ground state.", "Where empty 5f levels set the gap, that in r²SCAN can be far narrower than a hybrid functional's, and we haven't tested it against measurement.", "With spin–orbit coupling a gap in r²SCAN is usually too narrow, so it needn't be nearer the real one than the gap without."], "caution": "Some of these results are doubtful; see the notes after them.", "values": {"refractive_index_at_long_wavelengths": 2.08, "electronic_permittivity": 4.33, "refractive_index_at_589_nm": 2.15, "abbe_number": 20, "onset_of_direct_absorption_at_1_per_μm_eV": 3.34, "onset_above_band_gap_eV": 0.22, "onset_of_direct_absorption_at_10_per_μm_eV": 3.96, "direct_absorption_at_589_nm_per_μm": 0, "efficiency_of_an_ideal_solar_cell_0.5_μm_thick_by_direct_absorption_percent": 2.0}, "structure": {"cell": {"a": 8.788}, "sites": [["Cs", "8c", 0.25, 0.25, 0.25], ["Cd", "2a", 0, 0, 0], ["U", "6b", 0, 0.5, 0.5], ["O", "12d", 0.25, 0, 0.5], ["O", "12e", 0.2776, 0, 0]], "relaxed_in": "r²SCAN", "starting_structure": "a calculated one from the Alexandria database"}, "ground_state": {"method": "r²SCAN", "program": "dft", "energy_above_hull_meV_per_atom": 30, "magnetic_order": "none"}, "notes_on_the_results": {"notes": ["Every transition is moved up by 1.53 eV, which without the coupling would make the least direct gap 3.68 eV, as in HSE06. The coupling narrows r²SCAN's least direct gap by 0.47 eV, to 1.67 eV, which the shift makes 3.21 eV. It narrows r²SCAN's band gap by 0.51 eV, and the same change turns the 3.63 eV in HSE06 into 3.12 eV. The calculated cell is nearly 4 copies of a smaller one, whose bands it folds together, so the least direct gap here may be an indirect gap of that smaller cell.", "Up to 10 eV, the mean ε₂, smoothed by 0.1 eV, has peaks of 3.5 at 5.6 eV and 4.5 at 7.9 eV.", "Sunlight (AM1.5G) offers 1.3 mA/cm² above the band gap of 3.12 eV, of which a film 500 nm thick on a mirror, with no reflection at its front, absorbs 0.8 by direct transitions. With only the radiative loss of a perfect absorber with that gap, a film's efficiency would be 2.0%.", "Without the coupling, by the same functional and shift, absorption would reach 1 per μm at 3.88 eV, which is 0.25 eV above its band gap of 3.63 eV; the index at 589 nm would be 2.15; the Abbe number would be 21.2; a film's efficiency would be 0.3%.", "With an empty 5f shell, the real absorption can begin far under HSE06's gap. UO₃'s begins about 1 eV under it (Wei et al., Chem. Sci. 16, 6744, 2025), and uranyl salts absorb from 2.5 eV (Skrodzki et al., Sci. Rep. 8, 11629, 2018), though our HSE06 gives UO₂F₂ a gap of 5.0 eV. r²SCAN misplaces the f levels of uranium, so the transitions from or to them are unreliable.", "HSE06's own gap with the coupling is 2.93 eV, where this spectrum takes 3.12."]}, "run_times": {"this_property": ["HSE06 single point with band energies (20 atoms, 3×3×3 k-mesh, bands at 3 k-points): 96 s on 16 vCPUs (Intel Xeon).", "r²SCAN+SOC single point with band energies (20 atoms, 3×3×3 k-mesh, with a search for the band edges over many further k-points): 6 s on 16 vCPUs (AMD EPYC).", "r²SCAN+SOC single point with independent-particle optics (20 atoms, 4×4×4 k-mesh, 24×24×24 k-mesh for the optics, 210 empty bands): 94 min on 32 vCPUs (Intel Xeon).", "r²SCAN single point with independent-particle optics (20 atoms, 4×4×4 k-mesh, 24×24×24 k-mesh for the optics, 190 bands): 3.3 min on 16 vCPUs (Intel Xeon).", "r²SCAN single point with independent-particle optics (20 atoms, 4×4×4 k-mesh, 190 bands, k·p interpolation between the k-points): 83 s on 4 vCPUs (Intel Xeon).", "Together these used 52 vCPU-hours."]}}